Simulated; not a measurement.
{"formula": "Pt3Zn4", "space_group": "R-3m", "property": "relaxed structure and formation energy", "method": {"name": "r²SCAN", "program": "our DFT code", "known_error": "On alloys and other crystals with few anions or none in our tests, it missed measured formation enthalpies by 0.05 eV per atom and volumes by 1.5% on average. Its competing phases and elements may have used any of our builds. Put on one zero, their energies agreed within 0.13 meV per atom in nine of ten, but about one magnetic run in fifty ended in another state."}, "notes": ["A learned potential took the relaxation's first steps, and DFT finished it. No distortion of lower symmetry was looked for, except any that an order of spins or orbitals brings, so the crystal may be unstable against one.", "The values with spin–orbit coupling rest on a further run, with no atom moved. All the others leave it out. In our tests on six compounds, our DFT code and VASP differed by 0.01 eV per atom on average in the coupling's effect on the formation energy.", "The hull is built from a list of measured and predicted phases of these elements, in the same method. Most of those were relaxed by a learned potential and then loosely by DFT, which in a few left the potential's cell as it was.", "In our tests the cohesive energies of 22 transition metals missed by 0.4 eV per atom on average, and a compound carries its elements' errors in proportion.", "The states at the Fermi level are averaged over about 0.1 eV.", "A label such as Pt1 counts that element's sites, in the structure's order.", "The formation energy is relative to fcc Pt and hcp Zn.", "Our list of phases has no other structure of this formula, so none was compared."], "values": {"formation_energy_eV_per_atom": -0.519, "energy_above_hull_meV_per_atom": 64, "cohesive_energy_eV_per_atom": 3.79, "band_gap_eV": 0.0, "states_at_fermi_level_per_eV_per_atom": 0.33, "unenhanced_sommerfeld_coefficient_mJ_per_K2_per_mol_of_atoms": 0.77, "density_g_per_cm3": 13.09, "volume_Å3_per_atom": 15.34, "magnetic_order": "none", "formation_energy_with_spin_orbit_eV_per_atom": -0.49, "band_gap_with_spin_orbit_eV": 0.0, "states_at_fermi_level_with_spin_orbit_per_eV_per_atom": 0.34, "dimensions_of_bonding": 3, "is_polar": false, "nearest_neighbours_Å": {"Pt–Zn": 2.52}, "neighbours": {"Pt1": "8 Zn (2 at 2.64 and 6 at 2.69 Å) and 6 Pt at 2.95 Å", "Pt2": "8 Zn at 2.52 to 2.69 Å and 3 Pt at 2.95 Å", "Zn1": "5 Pt (1 at 2.52, 1 at 2.64 and 3 at 2.67 Å) and 6 Zn (3 at 2.89 and 3 at 2.93 Å)", "Zn2": "7 Pt (3 at 2.53 and 4 at 2.69 Å) and 3 Zn at 2.93 Å"}, "lowest_mixture_of_other_formulas": [{"formula": "Pt7Zn12", "space_group": "Pbam", "share_of_atoms": 0.543, "formation_energy_eV_per_atom": -0.542, "structure_is_from": "the Materials Project"}, {"formula": "PtZn", "space_group": "P4/mmm", "share_of_atoms": 0.457, "formation_energy_eV_per_atom": -0.632, "structure_is_from": "the Materials Project"}], "energy_above_that_mixture_meV_per_atom": 64}, "structure": {"cell": {"a": 4.279, "c": 20.323}, "sites": [["Pt", "3a", 0, 0, 0], ["Pt", "6c", 0, 0, 0.2536], ["Zn", "6c", 0, 0, 0.1298], ["Zn", "6c", 0, 0, 0.3859]], "relaxed_in": "r²SCAN", "before_relaxation": {"source": "a calculated one from the Alexandria database", "space_group": "R-3m", "cell": {"a": 4.324, "c": 20.584}, "sites": [["Pt", "3a", 0, 0, 0], ["Pt", "6c", 0, 0, 0.2541], ["Zn", "6c", 0, 0, 0.1303], ["Zn", "6c", 0, 0, 0.3855]]}}, "notes_on_the_results": {"notes": ["No lower state came from starting with parallel spins."]}, "run_times": {"relaxation_and_ground_state": ["The learned potential PET-MAD, first guess at the structure, which DFT may not use (7 atoms): 13 s on 4 vCPUs (AMD EPYC).", "Our DFT code, r²SCAN single point, 5 runs (7 atoms): from 5 s (320 k-points, light settings) to 11 s (864 k-points) on 4 vCPUs (AMD EPYC), summing to 42 s.", "Our DFT code, r²SCAN relaxation (7 atoms, 392 k-points, 5 steps): 15 s on 4 vCPUs (AMD EPYC).", "Our DFT code, r²SCAN single point with band energies (7 atoms, 500 k-points, bands at 213 k-points): 12 s on 4 vCPUs (AMD EPYC).", "Our DFT code, r²SCAN single point with density of states (7 atoms, 196 k-points, 1,568-point k-mesh for the density of states): 15 s on 4 vCPUs (AMD EPYC).", "Our DFT code, r²SCAN+SOC single point with density of states (7 atoms, 196 k-points, 1,568-point k-mesh for the density of states): 15 s on 16 vCPUs (AMD EPYC).", "Together these used 10 vCPU-minutes."]}}